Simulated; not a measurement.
{"formula": "Cd4BeSe5", "space_group": "I-4", "property": "shifts of the vibrations at Γ with pressure", "method": {"name": "harmonic modes at Γ, from force constants by displacements in r²SCAN+rVV10, in cells with 2% less and more volume, with the shape and atoms relaxed", "program": "The DFT code, with our own scripts for the modes and their slopes", "known_error": "In our tests on 14 insulators without moments, half of 62 measured slopes, all under 10 cm⁻¹ per GPa, were met within 0.4, and nine in ten within 1.1."}, "notes": ["A Grüneisen parameter is −d ln ν/d ln V, and a slope is that times the frequency over the bulk modulus, both at zero pressure and 0 K.", "In our tests, two codes' Grüneisen parameters differed by up to 0.15 for lines above 170 cm⁻¹, and mostly by up to 0.4 for those from 90 to 150, and none under 90 was compared. For a line near 90 cm⁻¹ that pressure softens fast, they were −5.9 and −4.4.", "Polar modes are taken at their transverse frequencies.", "The remaining notes are on the crystal's structure and ground state.", "The gap in r²SCAN+rVV10 is typically 20 to 30% too narrow, by our tests."], "values": {"highest_mode_slope_cm-1_per_GPa": 14.8, "highest_mode_gruneisen_parameter": 1.94, "least_gruneisen_parameter_of_modes_from_50_cm-1": -1.3, "modes": [{"frequency_cm-1": 51, "symmetry": "A", "allowed_in": "Raman", "gruneisen_parameter": -1.3, "slope_cm-1_per_GPa": -1.1, "kinetic_energy_and_motion": "Cd 72%, Se 28%"}, {"frequency_cm-1": 52, "symmetry": "B", "allowed_in": "Raman and infrared", "gruneisen_parameter": -0.9, "slope_cm-1_per_GPa": -0.8, "kinetic_energy_and_motion": "Cd 74%, Se 26%"}, {"frequency_cm-1": 55, "symmetry": "E", "allowed_in": "Raman and infrared", "gruneisen_parameter": -1.3, "slope_cm-1_per_GPa": -1.2, "kinetic_energy_and_motion": "Cd 72%, Se 28%"}, {"frequency_cm-1": 59, "symmetry": "A", "allowed_in": "Raman", "gruneisen_parameter": -0.8, "slope_cm-1_per_GPa": -0.8, "kinetic_energy_and_motion": "Cd 74%, Se 26%"}, {"frequency_cm-1": 77, "symmetry": "E", "allowed_in": "Raman and infrared", "gruneisen_parameter": -0.1, "slope_cm-1_per_GPa": -0.1, "kinetic_energy_and_motion": "Cd 69%, Se 29%"}, {"frequency_cm-1": 85, "symmetry": "B", "allowed_in": "Raman and infrared", "gruneisen_parameter": 0.0, "slope_cm-1_per_GPa": -0.1, "kinetic_energy_and_motion": "Cd 68%, Se 30%"}, {"frequency_cm-1": 126, "symmetry": "A", "allowed_in": "Raman", "gruneisen_parameter": 1.0, "slope_cm-1_per_GPa": 2.2, "kinetic_energy_and_motion": "Cd 93%"}, {"frequency_cm-1": 148, "symmetry": "E", "allowed_in": "Raman and infrared", "gruneisen_parameter": 1.4, "slope_cm-1_per_GPa": 3.5, "kinetic_energy_and_motion": "Se 67%, Cd 32%; stretches Cd–Se"}, {"frequency_cm-1": 157, "symmetry": "B", "allowed_in": "Raman and infrared", "gruneisen_parameter": 1.5, "slope_cm-1_per_GPa": 4.0, "kinetic_energy_and_motion": "Se 53%, Cd 45%; stretches Cd–Se"}, {"frequency_cm-1": 171, "symmetry": "B", "allowed_in": "Raman and infrared", "gruneisen_parameter": 1.38, "slope_cm-1_per_GPa": 4.0, "kinetic_energy_and_motion": "Se 85%; stretches Cd–Se"}, {"frequency_cm-1": 173, "symmetry": "E", "allowed_in": "Raman and infrared", "gruneisen_parameter": 1.54, "slope_cm-1_per_GPa": 4.6, "kinetic_energy_and_motion": "Se 78%, Cd 22%; turns BeSe₄ groups"}, {"frequency_cm-1": 176, "symmetry": "A", "allowed_in": "Raman", "gruneisen_parameter": 1.77, "slope_cm-1_per_GPa": 5.3, "kinetic_energy_and_motion": "Se 69%, Cd 31%; turns BeSe₄ groups"}, {"frequency_cm-1": 183, "symmetry": "E", "allowed_in": "Raman and infrared", "gruneisen_parameter": 1.5, "slope_cm-1_per_GPa": 4.7, "kinetic_energy_and_motion": "Se 71%, Cd 29%; stretches Cd–Se"}, {"frequency_cm-1": 183, "symmetry": "B", "allowed_in": "Raman and infrared", "gruneisen_parameter": 1.5, "slope_cm-1_per_GPa": 4.7, "kinetic_energy_and_motion": "Se 80%, Cd 19%; bends BeSe₄ groups"}, {"frequency_cm-1": 194, "symmetry": "B", "allowed_in": "Raman and infrared", "gruneisen_parameter": 1.56, "slope_cm-1_per_GPa": 5.2, "kinetic_energy_and_motion": "Se 73%, Cd 27%; stretches Cd–Se"}, {"frequency_cm-1": 195, "symmetry": "A", "allowed_in": "Raman", "gruneisen_parameter": 1.49, "slope_cm-1_per_GPa": 5.0, "kinetic_energy_and_motion": "Se 93%; stretches Be–Se symmetrically"}, {"frequency_cm-1": 200, "symmetry": "E", "allowed_in": "Raman and infrared", "gruneisen_parameter": 1.57, "slope_cm-1_per_GPa": 5.4, "kinetic_energy_and_motion": "Se 76%, Cd 24%; stretches Cd–Se"}, {"frequency_cm-1": 201, "symmetry": "A", "allowed_in": "Raman", "gruneisen_parameter": 1.66, "slope_cm-1_per_GPa": 5.7, "kinetic_energy_and_motion": "Se 77%, Cd 23%; bends BeSe₄ groups"}, {"frequency_cm-1": 440, "symmetry": "B", "allowed_in": "Raman and infrared", "gruneisen_parameter": 1.88, "slope_cm-1_per_GPa": 14.1, "kinetic_energy_and_motion": "Be 95%; stretches Be–Se antisymmetrically"}, {"frequency_cm-1": 446, "symmetry": "E", "allowed_in": "Raman and infrared", "gruneisen_parameter": 1.94, "slope_cm-1_per_GPa": 14.8, "kinetic_energy_and_motion": "Be 95%; stretches Be–Se antisymmetrically"}], "bulk_modulus_GPa": 58, "percent_change_of_axes_for_1_percent_of_volume": {"a": 0.35, "c": 0.29}}, "structure": {"cell": {"a": 9.291, "c": 5.929}, "sites": [["Cd", "8g", 0.1036, 0.2903, 0.4995], ["Be", "2a", 0, 0, 0], ["Se", "2c", 0, 0.5, 0.25], ["Se", "8g", 0.085, 0.8198, 0.7844]], "relaxed_in": "r²SCAN+rVV10", "starting_structure": "a calculated one, made by putting other elements into a structure from the Materials Project or the Crystallography Open Database and relaxing it with the learned potential PET-OMat"}, "ground_state": {"method": "r²SCAN+rVV10", "program": "dft", "energy_above_hull_meV_per_atom": 15, "magnetic_order": "none"}, "notes_on_the_results": {"notes": ["A separate calculation of its harmonic spectrum, by frozen waves, found no imaginary mode at its own wavevectors."]}, "run_times": {"this_property": ["r²SCAN+rVV10 relaxation in a fixed cell, 5 runs (10 atoms, 160 k-points): from 10 s (1 step) to 16 s (3 steps) on 16 vCPUs (AMD EPYC), summing to 67 s.", "r²SCAN+rVV10 finite-difference Γ-point phonons with their ground state, 4 runs (10 atoms): from 1.7 min (96 k-points) to 6.1 min (360 k-points) on 16 vCPUs (AMD EPYC), summing to 19 min.", "Together these used 5.2 vCPU-hours."]}}